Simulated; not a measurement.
{"formula": "YInSeS", "space_group": "R3m", "property": "lattice thermal conductivity", "of": {"temperature_K": 300}, "method": {"name": "the phonons' Boltzmann equation with three-phonon, four-phonon and isotope scattering, and wave-like tunnelling between branches, on forces from r²SCAN+rVV10", "program": "The DFT code, phono3py 4.13 and FourPhonon 1.3, with our own scripts for the force constants", "known_error": "In our test of r²SCAN+rVV10 near 300 K on 14 crystals of layers or chains, and none of molecules, it was typically a factor of 1.4 from the measured value, and mostly too high."}, "notes": ["Se and S are ordered here on sites with like surroundings, over which a real sample may mix them at random. The conductivity is the ordered model's. Scattering by disorder is left out, so the disordered alloy's may be several times lower, above all where it mixes unlike masses.", "The conductivity is a mean over directions, for the perfect lattice as it is at 0 K, whether or not that survives to this temperature.", "The force constants were fitted to the forces in 150 randomly displaced supercells, with Born charges found by perturbation theory with r²SCAN.", "Across weak bonds the value is the least sure: in three layered crystals, other random supercells moved it by 11 to 24%, and the ratio of the best direction to the worst by up to 37%.", "The strongest bonds set the cubic forces' share, which says little of a loosely held atom.", "The carriers' medians are weighted by the heat that each mode carries, and that of the free path needn't be the product of the other two. These medians follow whichever modes still carry the heat, so more scattering can raise them.", "The carriers' speed along a direction is only its part that way, and the figures that name no direction are of the mean.", "Branches are counted from the lowest at each wavevector.", "The phonons' mesh has 3,969 wavevectors, and a listed mode's share of the heat is that of all its equivalent wavevectors together. The modes nearest Γ also stand for the longer waves that the mesh misses, so their shares, and those of the lowest frequencies, depend on the mesh. The four-phonon rates are sampled at random, so the lifetime and share of a mode that is scattered mostly that way can be far off.", "Tunnelling between branches is in the conductivity, and is left out of the shares of the heat and of the medians.", "Wavevectors q are in the reciprocal axes of the conventional cell."], "caution": "Some of these results are doubtful; see the notes after them.", "values": {"conductivity_W_per_m_K": 0.88, "conductivity_by_axis_W_per_m_K": {"a": 1.1, "b": 1.1, "c": 0.47}, "isotopically_pure_conductivity_W_per_m_K": 0.88, "conductivity_in_100_nm_grains_W_per_m_K": 0.72, "conductivity_by_axis_within_one_100_nm_grain_W_per_m_K": {"a": 0.88, "b": 0.88, "c": 0.38}, "frequency_below_which_heat_is_carried_in_100_nm_grains_cm-1": {"50%": 67, "90%": 228}, "percent_of_heat_by_the_lowest_three_branches_in_100_nm_grains": 46, "lattice_thermal_diffusivity_mm2_per_s": 0.6, "isochoric_heat_capacity_MJ_per_m3_K": 1.46, "heat_carriers": {"median_free_path_nm": 4.5, "median_speed_km_per_s": 1.8, "median_lifetime_ps": 3.5, "percent_of_heat_capacity_that_carries_half_the_heat": 1.9}, "heat_carriers_along_the_best_direction": {"median_speed_km_per_s": 1.5, "median_lifetime_ps": 2.1, "percent_of_heat_capacity_that_carries_half_the_heat": 1.6}, "heat_carriers_along_the_worst_direction": {"median_speed_km_per_s": 1.1, "median_lifetime_ps": 6.7, "percent_of_heat_capacity_that_carries_half_the_heat": 0.26}, "frequency_below_which_heat_is_carried_cm-1": {"50%": 36, "90%": 160}, "percent_of_heat_by_frequency_cm-1": {"0 to 25": 37, "25 to 50": 18, "50 to 75": 8, "75 to 100": 9, "100 to 125": 11, "125 to 150": 4, "150 to 175": 3, "175 to 200": 0, "200 to 225": 0, "225 to 250": 5, "over 250": 3}, "percent_of_heat_by_branch": {"1": 18, "2": 22, "3": 17, "4": 7, "5": 13, "6": 7, "7 to 12": 16}, "modes_that_carry_the_most_heat": [{"branch": 3, "at": "q = (1/21, 0, 0)", "equivalent_wavevectors": 6, "frequency_cm-1": 18, "speed_km_per_s": 3.7, "lifetime_ps": 33, "percent_of_heat": 5.7}, {"branch": 2, "at": "q = (1/21, 0, 0)", "equivalent_wavevectors": 6, "frequency_cm-1": 10, "speed_km_per_s": 2.1, "lifetime_ps": 98, "percent_of_heat": 5.7}, {"branch": 1, "at": "q = (1/21, 0, 0)", "equivalent_wavevectors": 6, "frequency_cm-1": 8, "speed_km_per_s": 1.7, "lifetime_ps": 110, "percent_of_heat": 3.9}, {"branch": 1, "at": "q = (0, 1/21, 1/3)", "equivalent_wavevectors": 6, "frequency_cm-1": 12, "speed_km_per_s": 1.9, "lifetime_ps": 70, "percent_of_heat": 2.9}, {"branch": 1, "at": "q = (1/21, 0, 1/3)", "equivalent_wavevectors": 6, "frequency_cm-1": 13, "speed_km_per_s": 1.9, "lifetime_ps": 30, "percent_of_heat": 1.4}, {"branch": 1, "at": "q = (0, 0, 1/3)", "equivalent_wavevectors": 2, "frequency_cm-1": 8, "speed_km_per_s": 1.6, "lifetime_ps": 93, "percent_of_heat": 1.2}, {"branch": 2, "at": "q = (0, 0, 1/3)", "equivalent_wavevectors": 2, "frequency_cm-1": 8, "speed_km_per_s": 1.6, "lifetime_ps": 93, "percent_of_heat": 1.2}, {"branch": 3, "at": "q = (1/21, 1/21, 0)", "equivalent_wavevectors": 6, "frequency_cm-1": 29, "speed_km_per_s": 3.1, "lifetime_ps": 12, "percent_of_heat": 1.1}], "heat_capacity_weighted_anharmonic_linewidth_percent_of_frequency": 6.9, "cubic_forces_at_classical_thermal_displacements_percent_of_harmonic": 22, "four_phonon_percent_of_heat_carrying_phonons_scattering": 23, "tunnelling_percent_of_conductivity": 12}, "structure": {"cell": {"a": 4.032, "c": 23.088}, "sites": [["Y", "3a", 0, 0, 0], ["In", "3a", 0, 0, 0.169], ["Se", "3a", 0, 0, 0.591], ["S", "3a", 0, 0, 0.3925]], "relaxed_in": "r²SCAN+rVV10", "starting_structure": "a calculated one from the Alexandria database"}, "ground_state": {"method": "r²SCAN+rVV10", "program": "dft", "energy_above_hull_meV_per_atom": 86, "magnetic_order": "none"}, "notes_on_the_results": {"notes": ["The conductivity would be 29% higher without four-phonon scattering, and unchanged in the relaxation-time approximation.", "Our own correction for the longest sound waves, which phono3py's mesh samples poorly, gives 9% of the conductivity.", "The grains' walls are taken to scatter every phonon. The conductivity in grains includes 0.10 W/(m K) of tunnelling, which was calculated again with the walls' scattering added to the modes' widths. The values by axis within one grain include tunnelling.", "Tunnelling isn't calculated again for the mean values without four-phonon scattering and with one isotope of each element, but is held at 0.10 W/(m K).", "By the fitted force constants, the lowest optical mode at Γ is 48 cm⁻¹, moving the atoms mostly perpendicular to c, with 63% of its kinetic energy on In and 21% on Y; and the lowest mode of the waves that double the cell, at q = (0, 0, 3/2), is 22 cm⁻¹, moving the atoms mostly perpendicular to c, with 48% of its kinetic energy on In, 24% on Y and 21% on Se. Under 40 cm⁻¹ the fit can be off by tens of cm⁻¹, and can hide a weak instability. A mode can be low because its atoms are heavy, so these shares needn't show which atom is held most loosely.", "At 300 K its phonons are strongly damped. Heat then also shifts their frequencies, which is left out, and can change the value by a third or more.", "A separate calculation of its harmonic spectrum, by frozen waves, found no imaginary mode at its own wavevectors.", "The remaining notes are on the crystal's structure and ground state.", "At its size, the gap in r²SCAN+rVV10 is typically 20 to 40% too narrow, by our tests, and can be under half the real one."]}, "run_times": {"this_property": ["Drawing of randomly displaced supercells: 2 s on 4 vCPUs (AMD EPYC).", "r²SCAN+rVV10 single point, 54 runs: from 5 s (24 atoms, 12 k-points) to 23 s (32 atoms, 24 k-points) on 16 vCPUs, summing to 11 min.", "r²SCAN+rVV10 single point, 100 runs: from 11 s (16 atoms, 2×2×2 k-mesh) to 33 s (28 atoms, 2×2×2 k-mesh) on 4 vCPUs (Intel Xeon), summing to 37 min.", "r²SCAN DFPT permittivity and Born charges with their ground state (4 atoms, 196 k-points, further k-points of its own for the field's response): 55 s on 4 vCPUs (Intel Xeon).", "phono3py and FourPhonon, phonon Boltzmann transport with three-phonon scattering and randomly sampled four-phonon processes, after a fit of force constants to given forces (4 atoms, 3,969 three-phonon q-points): 4.3 min on 16 vCPUs (AMD EPYC).", "Together these used 6.6 vCPU-hours."]}}